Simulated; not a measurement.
{"formula": "TiV4W", "space_group": "F-43m", "property": "relaxed structure and formation energy", "method": {"name": "r²SCAN", "program": "dft", "known_error": "On alloys and other crystals with few anions or none in our tests, it missed measured formation enthalpies by 0.05 eV per atom and volumes by 1.5% on average. Its competing phases and elements may have used any of our builds. Put on one zero, their energies agreed within 0.13 meV per atom in nine of ten, but about one magnetic run in fifty ended in another state."}, "notes": ["A learned potential took the relaxation's first steps, and DFT finished it. No distortion of lower symmetry was looked for, except any that an order of spins or orbitals brings, so the crystal may be unstable against one.", "The values with spin–orbit coupling rest on a further run, with no atom moved. All the others leave it out.", "The hull is built from a list of measured and predicted phases of these elements, in the same method. Most of those were relaxed by a learned potential and then loosely by DFT, which in a few left the potential's cell as it was.", "In our tests the cohesive energies of 22 transition metals missed by 0.4 eV per atom on average, and a compound carries its elements' errors in proportion.", "The states at the Fermi level are averaged over about 0.1 eV.", "The formation energy is relative to ω-Ti (lower in r²SCAN than its usual form), bcc V and bcc W.", "Our list of phases has no other structure of this formula, so none was compared."], "caution": "Some of these results are doubtful; see the notes after them.", "values": {"formation_energy_eV_per_atom": -0.019, "energy_above_hull_meV_per_atom": 20, "cohesive_energy_eV_per_atom": 5.24, "band_gap_eV": 0.0, "states_at_fermi_level_per_eV_per_atom": 1.68, "unenhanced_sommerfeld_coefficient_mJ_per_K2_per_mol_of_atoms": 3.95, "density_g_per_cm3": 8.44, "volume_Å3_per_atom": 14.28, "magnetic_order": "none", "formation_energy_with_spin_orbit_eV_per_atom": -0.014, "band_gap_with_spin_orbit_eV": 0.0, "states_at_fermi_level_with_spin_orbit_per_eV_per_atom": 1.47, "dimensions_of_bonding": 3, "is_polar": false, "nearest_neighbours_Å": {"V–V": 2.47, "Ti–V": 2.9, "V–W": 2.9}, "neighbours": {"Ti": "12 V at 2.90 Å and 4 W at 3.03 Å", "V": "6 V (3 at 2.47 and 3 at 2.48 Å), 3 Ti at 2.90 Å and 3 W at 2.90 Å [icosahedron]", "W": "12 V at 2.90 Å and 4 Ti at 3.03 Å"}, "lowest_mixture_of_other_formulas": [{"formula": "TiV2", "space_group": "I4/mmm", "share_of_atoms": 0.5, "formation_energy_eV_per_atom": -0.016, "structure_is_from": "Alexandria"}, {"formula": "V2W", "space_group": "P-3m1", "share_of_atoms": 0.5, "formation_energy_eV_per_atom": -0.06, "structure_is_from": "Alexandria"}], "energy_above_that_mixture_meV_per_atom": 20}, "structure": {"cell": {"a": 6.998}, "sites": [["Ti", "4a", 0, 0, 0], ["V", "16e", 0.6253, 0.6253, 0.6253], ["W", "4c", 0.25, 0.25, 0.25]], "relaxed_in": "r²SCAN", "before_relaxation": {"source": "a calculated one from the Alexandria database", "space_group": "F-43m", "cell": {"a": 7.037}, "sites": [["Ti", "4a", 0, 0, 0], ["V", "16e", 0.6252, 0.6252, 0.6252], ["W", "4c", 0.25, 0.25, 0.25]]}}, "notes_on_the_results": {"notes": ["The relaxed crystal is itself among the listed phases, one from Alexandria.", "No lower state came from starting with parallel or opposed spins. The first, coarse run had moments, which died in the relaxation.", "Spin–orbit coupling's change in the states at the Fermi level is so large that it may come from a sharp peak in the density of states, and is then unreliable."]}, "run_times": {"relaxation_and_ground_state": ["The learned potential PET-OMat, first guess at the structure, which DFT may not use (6 atoms): 9 s on 4 vCPUs (Intel Xeon).", "r²SCAN single point, 13 runs: from 4 s (6 atoms, 7×7×7 k-mesh, light settings) to 56 s (12 atoms, 216 k-points, spin-polarised, light settings) on 4 vCPUs, summing to 3.7 min.", "r²SCAN relaxation, 2 runs (6 atoms, 432 k-points, spin-polarised, 4 steps): 6 to 23 s each on 4 vCPUs.", "r²SCAN single point with band energies (6 atoms, 8×8×8 k-mesh, bands at 96 k-points): 11 s on 4 vCPUs (Intel Xeon 6975P-C).", "r²SCAN single point with density of states (6 atoms, 6×6×6 k-mesh, 12×12×12 k-mesh for the density of states): 5 s on 4 vCPUs (Intel Xeon 6975P-C).", "r²SCAN+SOC single point with density of states (6 atoms, 6×6×6 k-mesh, 12×12×12 k-mesh for the density of states): 14 s on 4 vCPUs (AMD EPYC 9R45).", "Together these used 19 vCPU-minutes."]}}